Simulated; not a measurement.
{"formula": "Sr4Zn3Si", "space_group": "Pmm2", "property": "relaxed structure and formation energy", "method": {"name": "r²SCAN", "program": "dft", "known_error": "On alloys and other crystals with few anions or none in our tests, it missed measured formation enthalpies by 0.05 eV per atom and volumes by 1.5% on average. Its competing phases and elements may have used any of our builds. Put on one zero, their energies agreed within 0.13 meV per atom in nine of ten, but about one magnetic run in fifty ended in another state."}, "notes": ["A learned potential took the relaxation's first steps, and DFT finished it. No distortion of lower symmetry was looked for, except any that an order of spins or orbitals brings, so the crystal may be unstable against one.", "The hull is built from a list of measured and predicted phases of these elements, in the same method. Most of those were relaxed by a learned potential and then loosely by DFT, which in a few left the potential's cell as it was.", "The states at the Fermi level are averaged over about 0.1 eV.", "A label such as Sr1 counts that element's sites, in the structure's order.", "The formation energy is relative to fcc Sr (ferromagnetic in r²SCAN, unlike the real metal; the moments lower that metal by about 8 meV per Sr atom), hcp Zn and diamond Si.", "Our list of phases has no other structure of this formula, so none was compared."], "structure": {"cell": {"a": 4.406, "b": 4.677, "c": 11.894}, "sites": [["Sr", "1a", 0, 0, 0], ["Sr", "1b", 0, 0.5, 0.4958], ["Sr", "1c", 0.5, 0, 0.2712], ["Sr", "1d", 0.5, 0.5, 0.7915], ["Zn", "1a", 0, 0, 0.6975], ["Zn", "1b", 0, 0.5, 0.1884], ["Zn", "1c", 0.5, 0, 0.5913], ["Si", "1d", 0.5, 0.5, 0.0732]], "relaxed_in": "r²SCAN", "before_relaxation": {"source": "a calculated one from the Alexandria database", "space_group": "Pmm2", "cell": {"a": 4.465, "b": 4.674, "c": 11.852}, "sites": [["Sr", "1a", 0, 0, 0], ["Sr", "1b", 0, 0.5, 0.4963], ["Sr", "1c", 0.5, 0, 0.2733], ["Sr", "1d", 0.5, 0.5, 0.792], ["Zn", "1a", 0, 0, 0.7], ["Zn", "1b", 0, 0.5, 0.1904], ["Zn", "1c", 0.5, 0, 0.5873], ["Si", "1d", 0.5, 0.5, 0.074]]}}, "values": {"formation_energy_eV_per_atom": -0.281, "energy_above_hull_meV_per_atom": 35, "cohesive_energy_eV_per_atom": 2.31, "band_gap_eV": 0.0, "states_at_fermi_level_per_eV_per_atom": 0.64, "unenhanced_sommerfeld_coefficient_mJ_per_K2_per_mol_of_atoms": 1.51, "density_g_per_cm3": 3.89, "volume_Å3_per_atom": 30.64, "magnetic_order": "none", "dimensions_of_bonding": 3, "is_polar": true, "nearest_neighbours_Å": {"Zn–Zn": 2.54, "Zn–Si": 2.59, "Sr–Zn": 3.24, "Sr–Si": 3.32}, "neighbours": {"Sr1": "3 Zn (2 at 3.24 and 1 at 3.60 Å), 4 Si at 3.33 Å and 6 Sr (2 at 3.91 and 4 at 4.06 Å)", "Sr2": "7 Zn (2 at 3.35, 4 at 3.41 and 1 at 3.66 Å) and 6 Sr (2 at 4.15 and 4 at 4.18 Å)", "Sr3": "2 Si at 3.32 Å, 5 Zn (4 at 3.36 and 1 at 3.81 Å) and 6 Sr (2 at 3.91 and 4 at 4.18 Å)", "Sr4": "6 Zn (2 at 3.34 and 4 at 3.40 Å), 1 Si at 3.35 Å and 6 Sr (4 at 4.06 and 2 at 4.15 Å)", "Zn1 and Zn3": "2 Zn at 2.54 Å (120° apart) and 7 Sr at 3.34 to 3.81 Å", "Zn2": "2 Si at 2.59 Å (116° apart) and 7 Sr (2 at 3.24, 4 at 3.36 and 1 at 3.66 Å)", "Si": "2 Zn at 2.59 Å (116° apart) and 7 Sr (2 at 3.32, 4 at 3.33 and 1 at 3.35 Å)"}, "lowest_mixture_of_other_formulas": [{"formula": "Sr2Si", "space_group": "Pnma", "share_of_atoms": 0.375, "formation_energy_eV_per_atom": -0.463, "structure_is_from": "the Materials Project"}, {"formula": "SrZn2", "space_group": "Imma", "share_of_atoms": 0.375, "formation_energy_eV_per_atom": -0.246, "structure_is_from": "the Materials Project"}, {"formula": "SrZn", "space_group": "Pnma", "share_of_atoms": 0.25, "formation_energy_eV_per_atom": -0.201, "structure_is_from": "the Materials Project"}], "energy_above_that_mixture_meV_per_atom": 35}, "notes_on_the_results": {"notes": ["The relaxed crystal is itself among the listed phases, one from Alexandria.", "No lower state came from starting with parallel spins."]}, "run_times": {"relaxation_and_ground_state": ["The learned potential PET-MAD, first guess at the structure, which DFT may not use (8 atoms): 13 s on 4 vCPUs (Intel Xeon).", "r²SCAN single point, 5 runs (8 atoms): from 12 s (128 k-points, light settings) to 65 s (40 k-points, spin-polarised) on 4 vCPUs, summing to 3.4 min.", "r²SCAN relaxation (8 atoms, 168 k-points, 5 steps): 51 s on 4 vCPUs (AMD EPYC).", "r²SCAN single point with band energies (8 atoms, 196 k-points, bands at 158 k-points): 23 s on 4 vCPUs (Intel Xeon 6975P-C).", "Together these used 19 vCPU-minutes."]}}